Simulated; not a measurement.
{"material": "amorphous Al₀.₉Er₀.₁O₁.₅ on GaN", "family": "amorphous insulators on GaN and silicon carbide", "design": {"channel": "GaN", "host": "Al", "guest": "Er", "share": 0.1, "nitrogen": 0}, "what": "one cell of amorphous Al₀.₉Er₀.₁O₁.₅", "formula": "Al43Er5O72", "method": "Quenched from the melt with the learned potential PET-MAD, which also gave the vibrations, and relaxed with its cell in r²SCAN (our DFT code). The gap with vibrations is from one snapshot, so its difference from the gap at rest is noisy. A gap is at Γ. It passes over one filled level for every 20 anions, and up to as many empty ones that are spread over fewer than ten atoms. Our DFT code is version 0.2.0, and VASP is version 6.6.1, in our patched build r10. PET-MAD gives forces in two ways, as the gradient of its energy and by a quicker direct prediction, which needn't agree with it. This cell was quenched with the gradient, and the glasses in the method's own check against measurements with the direct forces. The optical permittivity is from r²SCAN in VASP.", "check_against_measurements": {"summary": "Barriers for holes were compared with 18 photoemission values from three groups, mostly of simple oxides on GaN. A change of insulator within one group's values was 0.63 eV off, against 1.03 eV for predicting no change, but among the metal oxides alone it was hardly better than predicting no change. Barriers for electrons failed the same check (1.6 eV off, no better than no change), and oxynitrides, the interface's own dipole and the other properties are unchecked.", "properties": {"barrier for holes": {"bar": "missed, with an error in a change of 0.63 eV, where 0.5 was allowed and predicting no change gives 1.03", "least_change_taken_as_resolved": "0.65 eV"}}, "failed": {"barrier for electrons": "an error in a change of 1.63 eV, against a bar of 0.50 and 1.60 for predicting no change"}}, "known_limit": "Against 12 measured cases on GaN and SiC, ten of this method's conduction edges were within about 0.8 eV, as often high as low. MgO's was about 3 eV too low, and that of an oxide of Al and Ti 1.5 eV too high. So a change in the barrier for electrons between insulators was no better than predicting none. Where our DFT code holds a lanthanide's 4f shell in the core, it uses pslibrary's PAW files with an added f projector. That projector was set by agreement with VASP, so a repeat in VASP isn't wholly independent.", "caveats": ["The learned potential treated Er as Y. DFT has Er with its 4f shell in the core, so the edges leave out any 4f levels.", "By our own rule, a cell is partly crystallised if its cations' strongest Bragg peak is over half a perfect crystal's. Glassy ones have 0.15 to 0.4 of it, and some lie between.", "The hybrid's gaps of these glasses can miss those of real films by about 2 eV either way. Silica's is 9.9 eV against a measured 8.9 (Afanas'ev and Stesmans, 2000), and MgO's barriers on GaN are 2.3 eV for holes and 0.1 for electrons, against a measured 1.2 and 2.8 (Supardan and colleagues, 2019)."], "quench_ps": 13.8, "partly_crystallised": false, "density_g_cm3": 3.721, "optical_permittivity_zz": 2.819, "gap_ev": {"r2scan": 4.406, "hse06": 5.474, "dielectric_dependent_pbe0": 7.26, "dielectric_dependent_pbe0_with_vibrations": 7.005}, "cations": {"Al": {"anions_around": 4.302, "median_bond_angstrom": 1.791}, "Er": {"anions_around": 7.0, "median_bond_angstrom": 2.278}}, "largest_force_left_ev_angstrom": 0.017, "structure_from_learned_potential": {"lattice_angstrom": [[11.204, 0.0, 0.0], [0.0, 11.204, 0.0], [0.0, 0.0, 11.204]], "sites_fractional": [["O", 0.6651, 0.5367, 0.0329], ["O", 0.1224, 0.5279, 0.2496], ["O", 0.6396, 0.4061, 0.813], ["O", 0.7426, 0.8631, 0.3598], ["O", 0.7019, 0.3067, 0.0683], ["O", 0.3397, 0.4603, 0.3258], ["O", 0.9228, 0.9034, 0.2256], ["Al", 0.3464, 0.3784, 0.47], ["Er", 0.7361, 0.8749, 0.1559], ["O", 0.3109, 0.1554, 0.9919], ["O", 0.5965, 0.503, 0.259], ["O", 0.5054, 0.1528, 0.1332], ["O", 0.4369, 0.6559, 0.4012], ["O", 0.6755, 0.1079, 0.4185], ["Al", 0.2253, 0.8584, 0.2016], ["O", 0.4206, 0.0522, 0.6646], ["Al", 0.0947, 0.0155, 0.3919], ["Al", 0.5659, 0.0757, 0.0143], ["Er", 0.223, 0.001, 0.6736], ["Er", 0.9853, 0.2293, 0.807], ["O", 0.7209, 0.053, 0.0358], ["Al", 0.4014, 0.7705, 0.5051], ["Al", 0.6255, 0.3975, 0.97], ["Al", 0.5972, 0.2397, 0.4781], ["Al", 0.7262, 0.491, 0.3468], ["Er", 0.7663, 0.0062, 0.8278], ["Al", 0.2115, 0.3636, 0.2719], ["O", 0.7911, 0.2062, 0.8407], ["O", 0.8029, 0.3789, 0.6594], ["Al", 0.1933, 0.0565, 0.9543], ["Al", 0.8001, 0.1953, 0.3523], ["Al", 0.0112, 0.931, 0.1023], ["O", 0.3167, 0.258, 0.2143], ["O", 0.4772, 0.4392, 0.5662], ["Al", 0.5712, 0.6003, 0.1368], ["Er", 0.4984, 0.3349, 0.2137], ["Al", 0.406, 0.859, 0.912], ["O", 0.8401, 0.5258, 0.2321], ["O", 0.9178, 0.4956, 0.4516], ["O", 0.6734, 0.9123, 0.6685], ["Al", 0.897, 0.8484, 0.3749], ["O", 0.3298, 0.9729, 0.169], ["Al", 0.4789, 0.6763, 0.7788], ["O", 0.4115, 0.5311, 0.8199], ["O", 0.4621, 0.6737, 0.6158], ["Al", 0.8975, 0.3669, 0.5382], ["O", 0.5618, 0.9542, 0.2531], ["O", 0.391, 0.2877, 0.7838], ["O", 0.9525, 0.2166, 0.0065], ["Al", 0.465, 0.8656, 0.1699], ["Al", 0.3968, 0.4294, 0.7057], ["O", 0.9149, 0.9267, 0.981], ["Al", 0.8909, 0.7783, 0.9371], ["Al", 0.8266, 0.5551, 0.0625], ["O", 0.4999, 0.9294, 0.017], ["O", 0.4581, 0.2689, 0.4186], ["O", 0.4247, 0.7064, 0.9407], ["O", 0.1015, 0.0621, 0.0872], ["Al", 0.7493, 0.758, 0.6857], ["O", 0.6802, 0.5731, 0.4712], ["O", 0.2571, 0.916, 0.9087], ["Al", 0.3492, 0.3024, 0.9438], ["Al", 0.1651, 0.7473, 0.9358], ["O", 0.8002, 0.813, 0.8213], ["O", 0.2672, 0.4307, 0.6162], ["O", 0.2046, 0.6187, 0.0212], ["O", 0.2545, 0.4174, 0.9872], ["Al", 0.0259, 0.1946, 0.1577], ["Al", 0.1297, 0.4815, 0.0844], ["O", 0.8633, 0.8014, 0.5722], ["O", 0.1981, 0.3246, 0.4228], ["O", 0.959, 0.9688, 0.457], ["O", 0.8269, 0.7146, 0.0645], ["O", 0.6021, 0.222, 0.6397], ["Al", 0.5214, 0.9286, 0.6519], ["O", 0.8607, 0.1767, 0.2093], ["O", 0.5797, 0.7505, 0.1576], ["Al", 0.7429, 0.5264, 0.7584], ["O", 0.8372, 0.6123, 0.6662], ["Al", 0.9874, 0.5453, 0.8831], ["O", 0.0794, 0.6122, 0.6022], ["O", 0.0778, 0.1501, 0.3115], ["Al", 0.6207, 0.9532, 0.3946], ["O", 0.0755, 0.8705, 0.6722], ["O", 0.6373, 0.6497, 0.7513], ["O", 0.1266, 0.8262, 0.0808], ["Al", 0.9769, 0.5619, 0.3101], ["O", 0.9141, 0.2368, 0.4514], ["Al", 0.0808, 0.2288, 0.4641], ["O", 0.9573, 0.7009, 0.3867], ["O", 0.8325, 0.5293, 0.8882], ["Al", 0.8039, 0.1932, 0.0555], ["O", 0.4804, 0.3571, 0.0058], ["Al", 0.9262, 0.6465, 0.541], ["O", 0.0618, 0.4399, 0.7979], ["O", 0.1455, 0.0952, 0.5243], ["O", 0.5658, 0.11, 0.86], ["O", 0.1428, 0.1151, 0.8187], ["O", 0.1042, 0.3324, 0.1584], ["O", 0.2693, 0.8185, 0.5665], ["O", 0.2296, 0.7096, 0.794], ["Al", 0.9459, 0.9339, 0.6118], ["Al", 0.5327, 0.5777, 0.5101], ["Al", 0.486, 0.1688, 0.7412], ["Al", 0.1635, 0.7398, 0.6584], ["O", 0.9096, 0.0542, 0.7045], ["Al", 0.7084, 0.2863, 0.7395], ["O", 0.0415, 0.3305, 0.5987], ["O", 0.5059, 0.8932, 0.4953], ["Al", 0.1181, 0.4615, 0.6527], ["O", 0.9838, 0.5099, 0.0378], ["O", 0.7075, 0.3285, 0.3888], ["O", 0.3435, 0.7579, 0.2174], ["Al", 0.3465, 0.5634, 0.9734], ["Al", 0.3522, 0.1248, 0.1459], ["O", 0.4193, 0.5524, 0.1248], ["O", 0.1543, 0.8927, 0.3295], ["Al", 0.3651, 0.6072, 0.2673], ["O", 0.4635, 0.8425, 0.7684], ["O", 0.0172, 0.7015, 0.8883]]}, "structure_after_r2scan": {"lattice_angstrom": [[11.425, 0.013, 0.313], [0.013, 11.241, 0.068], [0.313, 0.068, 10.948]], "sites_fractional": [["O", 0.6682, 0.5306, 0.0409], ["O", 0.1165, 0.5187, 0.2499], ["O", 0.6415, 0.408, 0.8192], ["O", 0.7421, 0.8642, 0.3611], ["O", 0.6973, 0.2979, 0.0765], ["O", 0.3311, 0.4638, 0.3297], ["O", 0.9206, 0.8991, 0.221], ["Al", 0.3404, 0.3747, 0.4701], ["Er", 0.7395, 0.8701, 0.1572], ["O", 0.3092, 0.1638, 0.9946], ["O", 0.5851, 0.497, 0.2654], ["O", 0.499, 0.1504, 0.136], ["O", 0.4398, 0.6585, 0.3989], ["O", 0.6712, 0.1073, 0.42], ["Al", 0.2266, 0.8586, 0.1956], ["O", 0.4267, 0.0565, 0.6653], ["Al", 0.0936, 0.0138, 0.3889], ["Al", 0.5682, 0.0716, 0.019], ["Er", 0.2291, 0.9989, 0.6744], ["Er", 0.9843, 0.2234, 0.8025], ["O", 0.7211, 0.0484, 0.0366], ["Al", 0.4105, 0.7709, 0.51], ["Al", 0.6287, 0.3935, 0.9783], ["Al", 0.5914, 0.2403, 0.4785], ["Al", 0.7147, 0.4833, 0.343], ["Er", 0.7659, 0.0084, 0.8251], ["Al", 0.205, 0.366, 0.2717], ["O", 0.7911, 0.2062, 0.8381], ["O", 0.7988, 0.3866, 0.6586], ["Al", 0.1983, 0.0697, 0.946], ["Al", 0.7999, 0.194, 0.3587], ["Al", 0.0134, 0.9311, 0.0955], ["O", 0.3146, 0.2625, 0.2161], ["O", 0.4709, 0.4375, 0.5603], ["Al", 0.5692, 0.5988, 0.1406], ["Er", 0.4927, 0.3286, 0.2166], ["Al", 0.4055, 0.8666, 0.9077], ["O", 0.8364, 0.5208, 0.2369], ["O", 0.9349, 0.4969, 0.4584], ["O", 0.6792, 0.9185, 0.6683], ["Al", 0.8942, 0.8494, 0.3779], ["O", 0.3302, 0.9745, 0.1728], ["Al", 0.484, 0.6776, 0.7799], ["O", 0.4114, 0.5338, 0.8208], ["O", 0.4667, 0.669, 0.6164], ["Al", 0.9009, 0.3683, 0.5403], ["O", 0.5656, 0.9513, 0.2489], ["O", 0.395, 0.2922, 0.7872], ["O", 0.9502, 0.2151, 0.0028], ["Al", 0.4679, 0.8638, 0.1697], ["Al", 0.3915, 0.4326, 0.7061], ["O", 0.9195, 0.9241, 0.9768], ["Al", 0.8904, 0.7788, 0.9335], ["Al", 0.8246, 0.5526, 0.0652], ["O", 0.5001, 0.9281, 0.0137], ["O", 0.455, 0.2657, 0.4192], ["O", 0.4154, 0.7129, 0.9402], ["O", 0.0999, 0.0633, 0.081], ["Al", 0.7522, 0.7607, 0.6864], ["O", 0.6793, 0.5674, 0.4708], ["O", 0.2754, 0.9457, 0.886], ["Al", 0.356, 0.3084, 0.9507], ["Al", 0.1548, 0.7337, 0.9369], ["O", 0.8013, 0.8175, 0.8212], ["O", 0.2645, 0.426, 0.6198], ["O", 0.1994, 0.6158, 0.0267], ["O", 0.2601, 0.4212, 0.9924], ["Al", 0.0233, 0.1933, 0.1548], ["Al", 0.1254, 0.4763, 0.0821], ["O", 0.8718, 0.8044, 0.5693], ["O", 0.1944, 0.3205, 0.4266], ["O", 0.9545, 0.9743, 0.4529], ["O", 0.8244, 0.7117, 0.0652], ["O", 0.6037, 0.2277, 0.6415], ["Al", 0.5302, 0.936, 0.6522], ["O", 0.8616, 0.1724, 0.2114], ["O", 0.5816, 0.7486, 0.1572], ["Al", 0.7436, 0.5268, 0.7589], ["O", 0.8392, 0.6168, 0.6661], ["Al", 0.9827, 0.5395, 0.8816], ["O", 0.0847, 0.6139, 0.6029], ["O", 0.0772, 0.1495, 0.3101], ["Al", 0.6214, 0.9554, 0.3915], ["O", 0.0793, 0.8735, 0.6678], ["O", 0.6407, 0.653, 0.7562], ["O", 0.1353, 0.8329, 0.068], ["Al", 0.9724, 0.5592, 0.3086], ["O", 0.9114, 0.2387, 0.4535], ["Al", 0.0777, 0.2227, 0.4656], ["O", 0.9546, 0.7007, 0.3798], ["O", 0.8321, 0.5251, 0.8891], ["Al", 0.8033, 0.1889, 0.0574], ["O", 0.483, 0.3576, 0.0133], ["Al", 0.936, 0.6477, 0.5402], ["O", 0.0617, 0.4352, 0.7995], ["O", 0.1421, 0.0881, 0.5239], ["O", 0.5691, 0.1129, 0.8617], ["O", 0.1438, 0.1226, 0.8098], ["O", 0.1035, 0.3275, 0.1555], ["O", 0.276, 0.8202, 0.5643], ["O", 0.2269, 0.7196, 0.794], ["Al", 0.9527, 0.9359, 0.6111], ["Al", 0.5313, 0.5738, 0.5033], ["Al", 0.4869, 0.1707, 0.7458], ["Al", 0.165, 0.7427, 0.656], ["O", 0.914, 0.054, 0.707], ["Al", 0.7073, 0.2879, 0.7413], ["O", 0.0367, 0.325, 0.6035], ["O", 0.5116, 0.8933, 0.4978], ["Al", 0.1158, 0.4575, 0.6486], ["O", 0.9813, 0.5079, 0.0403], ["O", 0.705, 0.3251, 0.3888], ["O", 0.342, 0.7589, 0.2167], ["Al", 0.3452, 0.5682, 0.9782], ["Al", 0.3474, 0.1268, 0.1482], ["O", 0.4205, 0.5574, 0.1248], ["O", 0.1441, 0.888, 0.3234], ["Al", 0.3637, 0.6096, 0.2711], ["O", 0.4707, 0.841, 0.7632], ["O", 0.0133, 0.6949, 0.8863]]}, "run_times": ["r²SCAN and HSE06 on the channel's crystal in our DFT code (4 atoms): 11 s on 16 vCPUs (Intel Xeon).", "melt and quench of the insulator on the channel with PET-MAD, 10 runs (302 atoms): 884 to 2,356 s each on 16 vCPUs (AMD EPYC, Intel Xeon).", "r²SCAN relaxation of the stack in our DFT code, 10 runs (392 atoms): 350 to 906 s each on 16 vCPUs (Intel Xeon).", "melt, quench and vibrations of the glass with PET-MAD, on its energy's gradient, 6 runs (120 atoms): 4,378 to 6,152 s each on 4 vCPUs (AMD EPYC).", "r²SCAN relaxation of the glass in our DFT code, 6 runs (120 atoms): 99 to 386 s each on 16 vCPUs (AMD EPYC, Intel Xeon).", "levels of the glass in our DFT code, once with HSE06 and twice with dielectric-dependent PBE0, 6 runs (120 atoms): 188 to 374 s each on 16 vCPUs (AMD EPYC, Intel Xeon)."]}